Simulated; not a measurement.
{"formula": "Li3NpS4", "space_group": "P2/c", "property": "electric field gradients and quadrupole couplings", "method": {"name": "r²SCAN", "program": "dft", "known_error": "In our tests on 74 crystals, none a known magnet or with a U, 83 quadrupole couplings lay typically 10% from the measured ones, but small ones can be far off, and in four salts with nearly degenerate d orbitals Fe's Mössbauer splittings were mostly 1.6 to 3 times too large."}, "notes": ["The gradients are for atoms at rest. Vzz is the tensor's principal value of largest size. A coupling is the size of eQVzz/h, for the isotope's tabulated quadrupole moment Q (Stone, IAEA, INDC(NDS)-0833, 2021). A site's number counts its element's sites in the structure's order.", "Spin–orbit coupling is left out, which can move the gradients at and beside Np. In our tests it moved some heavy elements' by next to nothing, and Bi's in Bi₂Se₃ by over half.", "The gradients are those of the magnetic state, whose order, uneven filling of the orbitals or slight distortion can give a site a gradient or an asymmetry that the structure's symmetry forbids. Where it makes a site's atoms differ, the largest is given. An NQR line leaves out the hyperfine field of that order, which would split it.", "The remaining notes are on the crystal's structure and ground state.", "A partly filled 5f shell has several states in r²SCAN, and a calculation can end in one that is up to 0.1 eV per atom above the lowest, with another gap and another ranking of the magnetic orders.", "The ground state's moments on neptunium are the spins alone, without the orbital moments that spin–orbit coupling brings. The real moments on neptunium, and their order, may be quite different, or they may vanish.", "r²SCAN puts the filled 5f levels of neptunium too high and the empty ones too low, so the real gap may be much wider than r²SCAN's.", "With spin–orbit coupling a gap in r²SCAN is usually too narrow, so it needn't be nearer the real one than the gap without.", "r²SCAN can choose the wrong magnetic order, or give one to a crystal that really has none."], "values": {"sites": {"Li1": {"Vzz_1e21_V_per_m2": -0.072, "asymmetry": 0.17, "Vzz_axis": "towards a neighbouring S", "isotope": "7Li", "quadrupole_coupling_size_MHz": 0.07, "highest_NQR_line_MHz": 0.035}, "Li2": {"Vzz_1e21_V_per_m2": 0.067, "asymmetry": 0.37, "Vzz_axis": "towards a neighbouring S", "isotope": "7Li", "quadrupole_coupling_size_MHz": 0.065, "highest_NQR_line_MHz": 0.033}, "Li3": {"Vzz_1e21_V_per_m2": 0.021, "asymmetry": 0.6, "Vzz_axis": "at 81° to its shortest bond (to S)", "isotope": "7Li", "quadrupole_coupling_size_MHz": 0.02, "highest_NQR_line_MHz": 0.011}, "Np": {"Vzz_1e21_V_per_m2": null}, "S1": {"Vzz_1e21_V_per_m2": -1.21, "asymmetry": 0.65, "isotope": "33S", "quadrupole_coupling_size_MHz": 2.04, "highest_NQR_line_MHz": 1.09}, "S2": {"Vzz_1e21_V_per_m2": 2.26, "asymmetry": 0.11, "isotope": "33S", "quadrupole_coupling_size_MHz": 3.8, "highest_NQR_line_MHz": 1.9}}}, "structure": {"cell": {"a": 6.459, "b": 7.55, "c": 6.606, "beta": 110.25}, "sites": [["Li", "2e", 0, 0.1047, 0.25], ["Li", "2e", 0, 0.641, 0.25], ["Li", "2f", 0.5, 0.8827, 0.25], ["Np", "2f", 0.5, 0.3581, 0.25], ["S", "4g", 0.2469, 0.1273, 0.0119], ["S", "4g", 0.2624, 0.3862, 0.5005]], "relaxed_in": "r²SCAN", "starting_structure": "a calculated one from the Alexandria database"}, "ground_state": {"method": "r²SCAN", "program": "dft", "energy_above_hull_meV_per_atom": 42, "magnetic_order": "antiferromagnetic"}, "notes_on_the_results": {"notes": ["In 10²¹ V/m², Vzz comes out as −4.37 (asymmetry 0.17) at Np. That isn't given as a value, since the f shell may be partly filled, and this calculation can't be relied on for which of its orbitals are filled."]}, "run_times": {"this_property": ["r²SCAN single point with electric field gradients (32 atoms, 72 k-points, spin-polarised): 46 s on 16 vCPUs (Intel Xeon)."]}}